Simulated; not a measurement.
{"material": "amorphous SiO₂/largely crystalline HfO₂ with an oxide layer of Th", "family": "dipole layers between amorphous silica and largely crystalline hafnia", "design": {"dopant": "Th", "codopant": null, "share": 50}, "added_cations_1e14_per_cm2": {"Th": 7.26}, "method": "Learned potentials made this structure. NEP89 quenched the two films, and PET-MAD relaxed them, and then, with every mass set to 25 u, melted the middle of the stack at 5000 K, held it at 3200 K for 4.5 ps, cooled it to 1400 K in 9 ps and then to 100 K, and relaxed it. r²SCAN at 500 eV (PAW, Γ point, dipole correction) then relaxed it for up to 12 steps, towards 0.12 eV/Å. Atoms tagged 0 stayed where the potentials put them, and those tagged 2 moved as one body. The undoped stacks' and crystalline oxides' values were calculated beforehand in the DFT code, with the same PAW files. A threshold shift is the vacuum step of a blank, which is the same stack with a layer of HfO₂, less this stack's.", "check_against_measurements": "This method missed its check: for six elements, differences between mean shifts were 0.32 V off, where 0.25 was allowed and predicting no change gives 0.44. That supports a large change's direction, and not its size. The other quantities are unchecked. No measured shift was compared for Th.", "limits": "There is no silicon channel, gate metal or fixed charge, and the layer was put at the interface by hand. The potentials have no explicit long-range electrostatics. PET-MAD's energies favour large dipoles more than r²SCAN's do, so it probably exaggerates differences between layers. The slab's free faces can set its gap. The melt's height is fixed by an assumed volume for each oxide, which the added thickness mostly repeats.", "note": "This is one small glass. Its step scatters from glass to glass by 0.6 to 1.2 V, depending on the layer, so only the mean of many is a prediction. A state's shares are as the DFT code divides it among the atoms, and another division would give other shares.", "zero_of_the_shifts": "The blank only adds HfO₂ to HfO₂, which should shift nothing, yet its vacuum step lies 0.26 ± 0.05 V from that of the stack with no layer, for an unknown cause. So the zero of these shifts is unsure by about that much, and those from the blank were mostly more negative than the measured ones.", "threshold_shift_of_all_cells_V": {"mean": -0.469, "standard_error": 0.066, "cells": 127, "mean_from_the_stack_with_no_layer": -0.197}, "r2SCAN": {"vacuum_step_hafnia_less_silica_eV": -0.208, "slab_gap_eV": 4.016, "highest_filled_state_shares": {"O": 0.93, "Si": 0.01, "Hf": 0.01, "Th": 0.04}, "lowest_empty_state_shares": {"O": 0.59, "Si": 0.33, "Hf": 0.0, "Th": 0.08}, "threshold_shift_V": -1.41, "largest_force_left_eV_per_angstrom": 0.115, "dopants": {"Th": {"effective_coordination_number": 5.75, "oxygen_bond_angstrom": 2.331, "share_of_its_oxygens_on_Si": 0.42, "share_of_its_oxygens_on_Hf": 0.48}}, "Si_O_Si_bridges": 40, "oxygens_on_one_Si": 15, "O_O_bonds": 0}, "structure_from_the_learned_potentials": {"cell_angstrom": [10.5, 10.5, 30.0], "elements": "O O O O O O Si Si O Si Si O Si Si O O O Si O O O O O Si O Si O O O O O O Si O O Si Si Si O Si O O O O Si O O O Si O O Si Si Si O Si O O O Si O Si O O O Si O O O Si O O O Hf O Hf O O Hf O O O O O Hf Hf O O O O O O Hf O Hf O O O O Hf O O O O O O Hf Hf Hf Hf O O Hf O O O Hf Hf O O O Hf O O O Hf Hf Hf O Hf O O O Hf Hf O O Hf O O O O O Hf O O Th Th O Th O O Th O O O O Th Th O O O O Th O O Th O", "tags": "010010110101110000001111100001100101110110010101000011100010001111111111211221122212122212112112111122211112121122222122212122222121121112112111111111111111111111111111", "positions_angstrom": [[6.141, 8.973, 7.544], [5.698, 4.491, 13.595], [9.391, 1.949, 9.303], [10.166, 5.298, 6.497], [0.848, 7.838, 10.213], [6.963, 2.756, 8.656], [8.372, 3.195, 9.374], [9.504, 8.543, 13.993], [1.742, 6.793, 5.725], [4.776, 9.006, 10.717], [8.683, 5.002, 7.104], [10.395, 9.892, 14.097], [1.487, 5.252, 13.386], [4.082, 7.991, 14.513], [5.403, 3.307, 6.698], [3.148, 7.397, 7.902], [1.824, 9.548, 8.226], [3.17, 6.574, 6.498], [3.683, 3.306, 8.676], [4.172, 9.455, 9.293], [6.118, 9.64, 11.329], [7.936, 9.046, 14.393], [8.038, 5.218, 12.911], [3.004, 2.662, 9.977], [4.929, 7.412, 10.428], [0.199, 6.823, 6.248], [8.494, 9.266, 6.82], [4.538, 7.1, 5.769], [6.724, 8.22, 5.248], [1.412, 8.643, 16.633], [4.656, 5.039, 11.234], [7.877, 6.436, 6.882], [0.592, 8.653, 8.814], [3.868, 1.588, 10.752], [10.077, 9.801, 9.297], [9.019, 0.399, 9.81], [0.112, 7.189, 11.516], [6.782, 8.601, 15.595], [7.638, 0.006, 9.058], [8.286, 5.256, 11.326], [7.144, 0.999, 15.309], [3.407, 5.007, 6.749], [8.854, 4.558, 8.677], [9.65, 6.012, 10.958], [5.357, 8.448, 6.186], [1.545, 2.87, 10.434], [4.016, 9.436, 6.528], [2.157, 1.134, 12.787], [8.147, 7.855, 6.038], [7.968, 3.675, 6.418], [6.979, 1.038, 6.71], [7.304, 10.127, 7.531], [3.569, 0.658, 12.161], [5.484, 5.943, 10.134], [8.92, 0.554, 11.422], [4.506, 4.257, 7.665], [0.11, 7.644, 7.65], [5.345, 5.358, 8.578], [4.752, 2.836, 15.642], [3.329, 9.028, 7.977], [9.567, 7.525, 5.27], [6.842, 2.643, 7.046], [8.357, 3.662, 10.917], [9.635, 8.15, 12.394], [3.594, 9.595, 11.706], [7.277, 4.028, 13.769], [1.272, 6.59, 12.503], [4.409, 6.894, 13.282], [7.053, 5.914, 10.507], [4.514, 5.322, 12.871], [3.057, 4.635, 13.241], [7.665, 2.554, 13.186], [10.345, 3.5, 24.75], [3.46, 9.075, 19.556], [6.879, 7.687, 20.762], [10.343, 10.19, 23.225], [5.093, 9.072, 22.937], [8.406, 10.413, 18.995], [5.139, 6.493, 20.615], [5.093, 6.35, 22.738], [5.094, 3.82, 22.928], [6.841, 3.501, 24.747], [1.362, 2.745, 19.422], [8.593, 9.076, 22.932], [5.072, 1.277, 20.595], [6.843, 4.939, 23.218], [10.346, 6.306, 24.69], [10.341, 1.057, 24.702], [4.931, 2.549, 18.874], [1.592, 9.07, 22.933], [10.304, 5.193, 20.984], [3.392, 7.705, 21.033], [1.592, 7.598, 24.322], [4.795, 1.044, 13.125], [3.307, 3.866, 19.384], [8.594, 3.825, 22.936], [1.407, 5.303, 15.002], [2.873, 0.938, 16.111], [3.386, 2.41, 20.856], [6.81, 9.048, 19.168], [5.101, 1.099, 22.741], [8.593, 6.353, 22.735], [3.34, 8.746, 24.752], [6.752, 10.351, 21.017], [2.033, 7.782, 18.95], [0.355, 2.045, 14.679], [6.784, 3.786, 19.314], [1.593, 2.351, 24.326], [8.572, 6.569, 20.475], [5.092, 7.6, 24.324], [6.883, 5.159, 21.052], [7.015, 7.063, 15.913], [10.345, 4.937, 23.218], [3.344, 6.304, 24.694], [1.598, 6.348, 22.736], [10.341, 8.748, 24.749], [3.343, 10.185, 23.224], [1.472, 10.136, 15.4], [6.842, 6.307, 24.693], [6.844, 8.749, 24.75], [8.594, 1.105, 22.741], [1.692, 1.161, 20.604], [1.595, 3.818, 22.932], [10.481, 6.64, 17.663], [3.344, 3.498, 24.749], [3.344, 4.936, 23.219], [8.592, 7.603, 24.32], [5.095, 2.353, 24.323], [3.346, 1.056, 24.693], [8.481, 1.08, 20.617], [1.589, 1.098, 22.744], [9.78, 7.31, 14.966], [5.46, 8.937, 14.653], [6.843, 10.191, 23.226], [10.372, 4.114, 19.131], [10.351, 0.278, 21.029], [3.355, 5.161, 21.058], [8.594, 2.352, 24.327], [5.033, 7.866, 19.028], [8.389, 5.141, 18.912], [6.848, 1.058, 24.701], [10.065, 3.836, 17.15], [3.41, 10.412, 21.121], [1.593, 6.62, 20.651], [5.042, 10.44, 18.996], [1.847, 10.354, 19.109], [6.887, 0.39, 13.047], [10.433, 9.023, 18.448], [6.653, 9.44, 16.984], [8.797, 5.903, 16.477], [10.343, 7.719, 20.513], [9.119, 2.716, 19.746], [2.664, 3.023, 15.382], [3.895, 7.103, 15.842], [1.697, 5.264, 19.143], [7.931, 4.074, 15.249], [7.245, 2.596, 17.672], [5.466, 1.255, 16.867], [2.129, 6.415, 16.97], [8.336, 7.775, 18.682], [2.885, 4.077, 17.292], [0.514, 4.106, 12.82], [2.836, 8.992, 14.342], [0.131, 2.029, 12.451], [5.117, 5.036, 19.157], [10.368, 0.254, 16.822], [9.034, 1.975, 16.259], [6.762, 2.394, 20.746]]}, "structure_after_r2SCAN": {"cell_angstrom": [10.5, 10.5, 30.0], "elements": "O O O O O O Si Si O Si Si O Si Si O O O Si O O O O O Si O Si O O O O O O Si O O Si Si Si O Si O O O O Si O O O Si O O Si Si Si O Si O O O Si O Si O O O Si O O O Si O O O Hf O Hf O O Hf O O O O O Hf Hf O O O O O O Hf O Hf O O O O Hf O O O O O O Hf Hf Hf Hf O O Hf O O O Hf Hf O O O Hf O O O Hf Hf Hf O Hf O O O Hf Hf O O Hf O O O O O Hf O O Th Th O Th O O Th O O O O Th Th O O O O Th O O Th O", "tags": "010010110101110000001111100001100101110110010101000011100010001111111111211221122212122212112112111122211112121122222122212122222121121112112111111111111111111111111111", "positions_angstrom": [[6.141, 8.973, 7.544], [5.796, 4.3, 13.51], [9.391, 1.949, 9.303], [10.166, 5.298, 6.497], [0.877, 7.805, 10.175], [6.963, 2.756, 8.656], [8.366, 3.193, 9.369], [9.538, 8.411, 13.939], [1.742, 6.793, 5.725], [4.793, 8.958, 10.7], [8.683, 5.002, 7.104], [10.398, 9.787, 14.027], [1.598, 5.103, 13.25], [4.099, 7.827, 14.417], [5.403, 3.307, 6.698], [3.148, 7.397, 7.902], [1.824, 9.548, 8.226], [3.17, 6.574, 6.498], [3.683, 3.306, 8.676], [4.172, 9.455, 9.293], [6.162, 9.551, 11.273], [7.939, 8.862, 14.228], [8.108, 5.179, 12.901], [3.02, 2.569, 9.935], [4.878, 7.363, 10.398], [0.199, 6.823, 6.248], [8.494, 9.266, 6.82], [4.538, 7.1, 5.769], [6.724, 8.22, 5.248], [1.53, 8.436, 16.557], [4.787, 4.931, 11.176], [7.877, 6.436, 6.882], [0.592, 8.653, 8.814], [3.944, 1.561, 10.729], [10.077, 9.801, 9.297], [9.022, 0.396, 9.791], [0.195, 7.066, 11.46], [6.792, 8.373, 15.412], [7.638, 0.006, 9.058], [8.309, 5.254, 11.306], [7.242, 0.792, 15.202], [3.407, 5.007, 6.749], [8.854, 4.558, 8.677], [9.719, 5.904, 10.894], [5.357, 8.448, 6.186], [1.544, 2.664, 10.372], [4.016, 9.436, 6.528], [2.269, 1.126, 12.8], [8.147, 7.855, 6.038], [7.968, 3.675, 6.418], [6.979, 1.038, 6.71], [7.304, 10.127, 7.531], [3.655, 0.63, 12.138], [5.536, 5.931, 10.126], [8.932, 0.487, 11.396], [4.506, 4.257, 7.665], [0.11, 7.644, 7.65], [5.345, 5.358, 8.578], [4.842, 2.605, 15.538], [3.329, 9.028, 7.977], [9.567, 7.525, 5.27], [6.842, 2.643, 7.046], [8.26, 3.66, 10.892], [9.718, 7.99, 12.36], [3.626, 9.567, 11.69], [7.396, 3.926, 13.728], [1.399, 6.452, 12.378], [4.473, 6.719, 13.213], [7.111, 5.997, 10.496], [4.616, 5.154, 12.805], [3.152, 4.442, 13.095], [7.902, 2.47, 13.159], [10.418, 3.163, 24.576], [3.54, 8.758, 19.41], [6.952, 7.373, 20.592], [10.416, 9.853, 23.05], [5.167, 8.735, 22.763], [8.474, 10.076, 18.835], [5.204, 6.172, 20.449], [5.166, 6.013, 22.564], [5.167, 3.484, 22.754], [6.914, 3.164, 24.573], [1.442, 2.444, 19.269], [8.666, 8.738, 22.758], [5.147, 0.96, 20.433], [6.916, 4.602, 23.044], [10.419, 5.969, 24.516], [10.414, 0.72, 24.527], [4.994, 2.237, 18.718], [1.666, 8.734, 22.759], [10.367, 4.866, 20.831], [3.473, 7.392, 20.89], [1.666, 7.261, 24.147], [4.895, 0.994, 13.079], [3.368, 3.555, 19.209], [8.667, 3.488, 22.761], [1.531, 5.149, 14.858], [2.972, 0.705, 15.982], [3.462, 2.095, 20.687], [6.869, 8.731, 18.993], [5.174, 0.762, 22.566], [8.666, 6.016, 22.561], [3.413, 8.409, 24.578], [6.824, 10.03, 20.849], [2.086, 7.496, 18.838], [0.444, 1.914, 14.62], [6.839, 3.475, 19.151], [1.666, 2.014, 24.152], [8.631, 6.252, 20.332], [5.166, 7.262, 24.15], [6.942, 4.835, 20.891], [7.004, 6.824, 15.651], [10.419, 4.6, 23.044], [3.417, 5.967, 24.519], [1.671, 6.011, 22.561], [10.415, 8.411, 24.574], [3.416, 9.848, 23.049], [1.521, 9.928, 15.344], [6.916, 5.97, 24.518], [6.917, 8.412, 24.576], [8.668, 0.768, 22.566], [1.775, 0.854, 20.436], [1.668, 3.481, 22.757], [10.568, 6.438, 17.537], [3.418, 3.161, 24.574], [3.417, 4.599, 23.044], [8.666, 7.266, 24.146], [5.168, 2.016, 24.148], [3.419, 0.719, 24.519], [8.556, 0.756, 20.443], [1.662, 0.761, 22.569], [9.813, 7.239, 14.974], [5.46, 8.807, 14.531], [6.917, 9.854, 23.051], [10.455, 3.806, 18.989], [10.43, -0.058, 20.829], [3.43, 4.84, 20.886], [8.667, 2.015, 24.153], [5.1, 7.542, 18.871], [8.457, 4.826, 18.786], [6.921, 0.721, 24.526], [10.156, 3.65, 17.013], [3.492, 10.095, 20.961], [1.656, 6.317, 20.499], [5.119, 10.124, 18.833], [1.961, 10.071, 18.946], [6.98, 0.303, 12.992], [10.506, 8.78, 18.33], [6.707, 9.167, 16.826], [8.78, 5.774, 16.476], [10.383, 7.398, 20.354], [9.224, 2.35, 19.517], [2.758, 2.791, 15.196], [3.958, 6.964, 15.763], [1.762, 4.971, 18.998], [7.974, 3.957, 15.23], [7.297, 2.3, 17.528], [5.486, 0.969, 16.707], [2.194, 6.172, 16.852], [8.361, 7.437, 18.466], [2.932, 3.827, 17.13], [0.579, 3.996, 12.702], [2.839, 8.798, 14.206], [0.16, 1.911, 12.428], [5.186, 4.731, 18.984], [10.46, 0.033, 16.733], [9.115, 1.792, 16.186], [6.85, 2.072, 20.569]]}, "run_times": ["melt and quench of 2 cells with the learned potential PET-MAD, 64 runs (168 atoms): 2,776 to 5,001 s each on 4 vCPUs (AMD EPYC, Intel Xeon).", "r²SCAN relaxation, 127 runs (168 atoms): 162 to 802 s each on 16 vCPUs (AMD EPYC, Intel Xeon).", "HSE06 single point, 4 runs (168 atoms): 509 to 933 s each on 16 vCPUs (AMD EPYC, Intel Xeon)."]}